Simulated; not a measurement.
{"formula": "Na3FeIn2O6", "space_group": "C2/m", "property": "electric field gradients and quadrupole couplings", "method": {"name": "r²SCAN+U (U = 2.5 eV on Fe)", "program": "dft", "known_error": "In our tests on 74 crystals, none a known magnet or with a U, 83 quadrupole couplings lay typically 10% from the measured ones, but small ones can be far off, and in four salts with nearly degenerate d orbitals Fe's Mössbauer splittings were mostly 1.6 to 3 times too large."}, "notes": ["The gradients are for atoms at rest. Vzz is the tensor's principal value of largest size. A coupling is the size of eQVzz/h, for the isotope's tabulated quadrupole moment Q (Stone, IAEA, INDC(NDS)-0833, 2021). A site's number counts its element's sites in the structure's order.", "Spin–orbit coupling is left out, which can move the gradients at and beside In. In our tests it moved some heavy elements' by next to nothing, and Bi's in Bi₂Se₃ by over half.", "The gradients are those of the magnetic state, whose order, uneven filling of the orbitals or slight distortion can give a site a gradient or an asymmetry that the structure's symmetry forbids. Where it makes a site's atoms differ, the largest is given. An NQR line leaves out the hyperfine field of that order, which would split it.", "The remaining notes are on the crystal's structure and ground state.", "In our tests on oxides, the gap in r²SCAN with a U missed measured ones by 0.5 eV on average, and was about as often too wide as too narrow.", "r²SCAN+U can choose the wrong magnetic order, or give one to a crystal that really has none."], "values": {"sites": {"Na1": {"Vzz_1e21_V_per_m2": -0.92, "asymmetry": 0.53, "isotope": "23Na", "quadrupole_coupling_size_MHz": 2.31, "highest_NQR_line_MHz": 1.21}, "Na2": {"Vzz_1e21_V_per_m2": -0.75, "asymmetry": 0.02, "isotope": "23Na", "quadrupole_coupling_size_MHz": 1.89, "highest_NQR_line_MHz": 0.943}, "Fe": {"Vzz_1e21_V_per_m2": 1.79, "asymmetry": 0.3}, "In": {"Vzz_1e21_V_per_m2": 5.05, "asymmetry": 0.06, "Vzz_axis": "at 58° to its shortest bond (to O)", "isotope": "115In", "quadrupole_coupling_size_MHz": 94.3, "highest_NQR_line_MHz": 15.7}, "O1": {"Vzz_1e21_V_per_m2": -2.21, "asymmetry": 0.01, "isotope": "17O", "quadrupole_coupling_size_MHz": 1.37, "highest_NQR_line_MHz": 0.41}, "O2": {"Vzz_1e21_V_per_m2": -1.98, "asymmetry": 0.02, "isotope": "17O", "quadrupole_coupling_size_MHz": 1.22, "highest_NQR_line_MHz": 0.367}}}, "structure": {"cell": {"a": 5.499, "b": 9.527, "c": 5.71, "beta": 108.72}, "sites": [["Na", "2a", 0, 0, 0], ["Na", "4g", 0, 0.3357, 0], ["Fe", "2d", 0, 0.5, 0.5], ["In", "4h", 0, 0.1668, 0.5], ["O", "4i", 0.2516, 0, 0.7082], ["O", "8j", 0.2292, 0.3408, 0.7106]], "relaxed_in": "r²SCAN+U (U = 2.5 eV on Fe)", "starting_structure": "a calculated one from the Alexandria database"}, "ground_state": {"method": "r²SCAN+U", "program": "dft", "energy_above_hull_meV_per_atom": 18, "magnetic_order": "antiferromagnetic"}, "notes_on_the_results": {"notes": ["By Löwdin's projections, In's p orbital along the axis of Vzz holds 0.43 electrons, and the two across it 0.43 each on average. These counts move charge from anions to cations, so they compare only between sites with like neighbours, and to about 0.03 electron. In our tests an imbalance of under 0.2 electron followed the gradient poorly."]}, "run_times": {"this_property": ["r²SCAN+U single point with electric field gradients (24 atoms, 144 k-points, spin-polarised): 77 s on 16 vCPUs (Intel Xeon).", "r²SCAN+U single point (24 atoms, 144 k-points, spin-polarised): 86 s on 16 vCPUs (Intel Xeon).", "Together these used 43 vCPU-minutes."]}}